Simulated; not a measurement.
{"formula": "HfNi2Sn2", "space_group": "P4/nmm", "property": "electric field gradients and quadrupole couplings", "method": {"name": "r²SCAN", "program": "our DFT code", "known_error": "In our tests on 74 crystals, 83 quadrupole couplings of various elements lay typically 10% from the measured ones, and within 25% four times in five, though small ones can be far off."}, "notes": ["The gradients are for atoms at rest. Vzz is the tensor's principal value of largest size. A coupling is the size of eQVzz/h, for the isotope's tabulated quadrupole moment Q (Stone, IAEA, INDC(NDS)-0833, 2021). A site's number counts its element's sites in the structure's order.", "Spin–orbit coupling is left out, which can move the gradients at and beside Hf and Sn. In our tests it moved some heavy elements' by next to nothing, and Bi's in Bi₂Se₃ by over half."], "caution": "Some of these results are doubtful; see the notes after them.", "structure": {"origin_choice": 2, "cell": {"a": 4.135, "c": 10.532}, "sites": [["Hf", "2c", 0.25, 0.25, 0.2018], ["Ni", "2a", 0.75, 0.25, 0], ["Ni", "2c", 0.25, 0.25, 0.6393], ["Sn", "2b", 0.75, 0.25, 0.5], ["Sn", "2c", 0.25, 0.25, 0.8664]], "relaxed_in": "r²SCAN", "starting_structure": "a guess, made by putting other elements into a known structure and scaling its cell"}, "values": {"sites": {"Hf": {"Vzz_1e21_V_per_m2": 11.4, "asymmetry": 0.0, "Vzz_axis": "along c", "isotope": "177Hf", "quadrupole_coupling_size_MHz": 927, "highest_NQR_line_MHz": 199}, "Ni1": {"Vzz_1e21_V_per_m2": 0.82, "asymmetry": 0.0, "isotope": "61Ni", "quadrupole_coupling_size_MHz": 3.22, "highest_NQR_line_MHz": 1.61}, "Ni2": {"Vzz_1e21_V_per_m2": -1.99, "asymmetry": 0.0, "isotope": "61Ni", "quadrupole_coupling_size_MHz": 7.8, "highest_NQR_line_MHz": 3.9}, "Sn1": {"Vzz_1e21_V_per_m2": -5.89, "asymmetry": 0.0}, "Sn2": {"Vzz_1e21_V_per_m2": -1.69, "asymmetry": 0.0}}}, "ground_state": {"method": "r²SCAN", "program": "our DFT code", "energy_above_hull_meV_per_atom": 355, "magnetic_order": "none"}, "notes_on_the_results": {"notes": ["The gradient at Ni1 and Ni2 is less sure than the known error says. In our repeats of gradients over 0.3 × 10²¹ V/m² that passed our other checks, our DFT code's and VASP's sizes differed by over a quarter at 17 of 48 sites of Ni and 12 of 44 of Ir, against 4% of all others.", "At Ni1, Ni2, Sn1 and Sn2, a coarser mesh of k-points may change the gradient by up to a quarter, or by 0.04 × 10²¹ V/m² where it is small."]}, "run_times": {"this_property": ["Our DFT code, r²SCAN single point with electric field gradients (10 atoms, 2,250 k-points): 27 s on 16 vCPUs (AMD EPYC).", "Our DFT code, r²SCAN single point with electric field gradients (10 atoms, 1,014 k-points): 45 s on 4 vCPUs (AMD EPYC).", "Together these used 10 vCPU-minutes."]}}